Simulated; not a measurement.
{"material": "Ta(110) on B-ended NbB₂(0001) (aluminium diboride structure)", "family": "metal films on ceramics with which they would react", "design": {"metal": "Ta(110)", "substrate": "NbB2(0001):B"}, "interface": "Ta(110) on B-ended NbB₂(0001) (aluminium diboride structure)", "metal_structure": "bcc", "model": "A clean film on a clean face, at 0 K. It is strained to a common cell with at least six of its atoms to a layer, and never to a smaller one or a multiple of that, even where the two lattices match, so it usually meets the face at many different sites. The work of adhesion is the work to part them, or twice the metal's surface energy if that is less. The contact angle follows from it by the Young–Dupré equation.", "method": "r²SCAN+rVV10 with PAW at 450 eV, in the DFT code. The learned potential PET-MAD searched for the face's reconstruction and the film's placing, and DFT relaxed the lowest that it found, with the ceramic's lower half held and the film's outer layers rigid. There is no dipole correction. Each material's crystal and surface energy, and an insulator's band edges, were calculated once beforehand, and aren't among this design's timed runs.", "check_against_measurements": {"summary": "This method failed its check. On 45 pairs that would react, changes in the work of adhesion were 1.3 J/m² from those of liquid drops, mostly read at second hand, where 0.45 was allowed and predicting none gives 0.94. Under half of the large changes had the right sign. The drops' works were divided by 0.78, for temperature. A real drop lies on the products of its reaction, while this film lies on the unreacted crystal. The angle was not scored, and the height and any barrier are unchecked.", "properties": {}}, "work_of_adhesion_J_per_m2": 5.72, "work_to_part_J_per_m2": 6.61, "work_to_part_before_sides_relax_J_per_m2": 7.3, "work_to_part_by_PET_MAD_J_per_m2": 5.97, "given_back_as_sides_relax_J_per_m2": {"film": 0.53, "ceramic": 0.15}, "contact_angle_degrees": 0, "metal_surface_energy_J_per_m2": 2.86, "ceramic_surface_energy_mean_of_both_faces_J_per_m2": 3.32, "first_layer_above_highest_ceramic_atom_angstrom": 1.7, "first_layer_to_nearest_ceramic_atom": {"Ta–B": {"least_angstrom": 2.3, "mean_angstrom": 2.33, "film_atoms": 11, "film_atoms_near_the_least": 11, "near_means_within_angstrom": 0.35}, "Ta–Nb": {"least_angstrom": 3.3, "mean_angstrom": 3.52, "film_atoms": 11, "film_atoms_near_the_least": 8, "near_means_within_angstrom": 0.35}}, "in_the_top_angstrom_of_a_cell_of_the_bare_face": "2 B", "area_angstrom2": 83.2, "film_principal_strains": [0.0027, -0.0176], "angle_as_laid_between_film_shortest_in_plane_bond_and_face_shortest_repeat_degrees": 0.0, "k_mesh": [5, 2, 1], "structure_relaxed_by_PET_MAD": {"cell_angstrom": [[4.65, 2.684, 0.0], [-7.749, 13.422, 0.0], [0.0, 0.0, 28.126]], "elements": ["B", "B", "B", "B", "B", "B", "B", "B", "B", "B", "B", "B", "B", "B", "B", "B", "B", "B", "B", "B", "Nb", "Nb", "Nb", "Nb", "Nb", "Nb", "Nb", "Nb", "Nb", "Nb", "B", "B", "B", "B", "B", "B", "B", "B", "B", "B", "B", "B", "B", "B", "B", "B", "B", "B", "B", "B", "Nb", "Nb", "Nb", "Nb", "Nb", "Nb", "Nb", "Nb", "Nb", "Nb", "B", "B", "B", "B", "B", "B", "B", "B", "B", "B", "B", "B", "B", "B", "B", "B", "B", "B", "B", "B", "Nb", "Nb", "Nb", "Nb", "Nb", "Nb", "Nb", "Nb", "Nb", "Nb", "Ta", "Ta", "Ta", "Ta", "Ta", "Ta", "Ta", "Ta", "Ta", "Ta", "Ta", "Ta", "Ta", "Ta", "Ta", "Ta", "Ta", "Ta", "Ta", "Ta", "Ta", "Ta", "Ta", "Ta", "Ta", "Ta", "Ta", "Ta", "Ta", "Ta", "Ta", "Ta", "Ta", "Ta", "Ta", "Ta", "Ta", "Ta", "Ta", "Ta", "Ta", "Ta", "Ta", "Ta"], "positions_angstrom": [[-1.372, 11.7, 13.768], [-4.533, 11.737, 13.702], [-0.053, 8.902, 13.663], [-3.012, 8.973, 13.798], [1.43, 6.153, 13.685], [-1.684, 6.151, 13.725], [3.077, 3.555, 13.704], [-0.068, 3.506, 13.696], [-3.035, 14.385, 13.694], [1.569, 0.918, 13.702], [-4.515, 9.956, 13.724], [-2.982, 12.64, 13.682], [-3.186, 7.137, 13.796], [-1.495, 9.891, 13.661], [-1.667, 4.37, 13.703], [-0.177, 7.093, 13.77], [-0.022, 1.767, 13.702], [1.483, 4.407, 13.694], [-6.133, 12.601, 13.695], [3.121, 1.815, 13.703], [-6.125, 10.791, 12.032], [-4.604, 13.462, 12.025], [-4.618, 8.071, 12.006], [-3.032, 10.783, 12.033], [-3.167, 5.327, 12.034], [-1.58, 8.037, 12.008], [-1.595, 2.647, 12.026], [-0.074, 5.319, 12.033], [0.015, 0.016, 12.022], [1.536, 2.672, 12.023], [-1.526, 11.652, 10.342], [-4.624, 11.654, 10.337], [-0.01, 8.94, 10.349], [-3.09, 8.959, 10.342], [1.521, 6.247, 10.348], [-1.578, 6.244, 10.351], [3.092, 3.574, 10.334], [-0.021, 3.566, 10.34], [-3.08, 14.331, 10.337], [1.556, 0.9, 10.334], [-4.623, 9.863, 10.35], [-3.072, 12.545, 10.347], [-3.11, 7.148, 10.341], [-1.541, 9.851, 10.349], [-1.577, 4.453, 10.337], [-0.025, 7.139, 10.343], [-0.008, 1.785, 10.334], [1.528, 4.46, 10.337], [-6.18, 12.541, 10.34], [3.106, 1.796, 10.334], [-6.199, 10.738, 8.665], [-4.65, 13.422, 8.665], [-4.65, 8.053, 8.665], [-3.1, 10.738, 8.665], [-3.1, 5.369, 8.665], [-1.55, 8.053, 8.665], [-1.55, 2.684, 8.665], [0.0, 5.369, 8.665], [0.0, 0.0, 8.665], [1.55, 2.684, 8.665], [-1.55, 11.632, 6.991], [-4.65, 11.632, 6.991], [-0.0, 8.948, 6.991], [-3.1, 8.948, 6.991], [1.549, 6.264, 6.991], [-1.55, 6.264, 6.991], [3.099, 3.579, 6.991], [-0.0, 3.579, 6.991], [-3.1, 14.317, 6.991], [1.549, 0.895, 6.991], [-4.649, 9.843, 6.991], [-3.099, 12.528, 6.991], [-3.099, 7.159, 6.991], [-1.549, 9.843, 6.991], [-1.549, 4.474, 6.991], [0.001, 7.159, 6.991], [0.001, 1.79, 6.991], [1.55, 4.474, 6.991], [-6.199, 12.528, 6.991], [3.1, 1.79, 6.991], [-6.199, 10.738, 5.5], [-4.649, 13.422, 5.5], [-4.65, 8.054, 5.5], [-3.1, 10.738, 5.5], [-3.1, 5.369, 5.5], [-1.55, 8.054, 5.5], [-1.55, 2.685, 5.5], [0.0, 5.369, 5.5], [0.0, 0.0, 5.5], [1.55, 2.685, 5.5], [4.536, 7.854, 15.329], [3.033, 5.268, 15.312], [6.178, 5.337, 15.314], [2.645, 9.88, 15.787], [1.33, 7.641, 15.443], [0.462, 11.595, 15.789], [-0.773, 9.396, 15.792], [-1.434, 13.623, 15.328], [1.774, 13.836, 15.439], [-3.077, 16.139, 15.313], [0.068, 16.208, 15.311], [6.044, 7.616, 17.82], [4.573, 5.153, 17.806], [3.102, 2.684, 17.804], [4.245, 9.789, 17.964], [2.835, 7.384, 17.868], [2.202, 11.952, 18.034], [0.901, 9.527, 18.034], [0.269, 14.093, 17.865], [-1.143, 11.688, 17.962], [-1.468, 16.322, 17.806], [-2.94, 13.86, 17.818], [4.296, 7.447, 20.296], [2.888, 5.007, 20.296], [6.128, 5.251, 20.296], [2.465, 9.643, 20.296], [1.056, 7.203, 20.296], [0.633, 11.84, 20.296], [-0.776, 9.399, 20.296], [-1.198, 14.036, 20.296], [2.042, 14.28, 20.296], [-3.03, 16.232, 20.296], [0.21, 16.476, 20.296], [5.917, 7.569, 22.626], [4.508, 5.129, 22.626], [3.099, 2.688, 22.626], [4.085, 9.765, 22.626], [2.676, 7.325, 22.626], [2.254, 11.962, 22.626], [0.844, 9.521, 22.626], [0.422, 14.158, 22.626], [-0.987, 11.718, 22.626], [-1.41, 16.354, 22.626], [-2.819, 13.914, 22.626]]}, "structure_relaxed_by_DFT": {"cell_angstrom": [[4.65, 2.684, 0.0], [-7.749, 13.422, 0.0], [0.0, 0.0, 28.126]], "elements": ["B", "B", "B", "B", "B", "B", "B", "B", "B", "B", "B", "B", "B", "B", "B", "B", "B", "B", "B", "B", "Nb", "Nb", "Nb", "Nb", "Nb", "Nb", "Nb", "Nb", "Nb", "Nb", "B", "B", "B", "B", "B", "B", "B", "B", "B", "B", "B", "B", "B", "B", "B", "B", "B", "B", "B", "B", "Nb", "Nb", "Nb", "Nb", "Nb", "Nb", "Nb", "Nb", "Nb", "Nb", "B", "B", "B", "B", "B", "B", "B", "B", "B", "B", "B", "B", "B", "B", "B", "B", "B", "B", "B", "B", "Nb", "Nb", "Nb", "Nb", "Nb", "Nb", "Nb", "Nb", "Nb", "Nb", "Ta", "Ta", "Ta", "Ta", "Ta", "Ta", "Ta", "Ta", "Ta", "Ta", "Ta", "Ta", "Ta", "Ta", "Ta", "Ta", "Ta", "Ta", "Ta", "Ta", "Ta", "Ta", "Ta", "Ta", "Ta", "Ta", "Ta", "Ta", "Ta", "Ta", "Ta", "Ta", "Ta", "Ta", "Ta", "Ta", "Ta", "Ta", "Ta", "Ta", "Ta", "Ta", "Ta", "Ta"], "positions_angstrom": [[-1.401, 11.697, 13.719], [-4.544, 11.726, 13.67], [-0.04, 8.892, 13.599], [-3.014, 8.978, 13.741], [1.452, 6.155, 13.657], [-1.662, 6.153, 13.67], [3.079, 3.552, 13.679], [-0.061, 3.504, 13.672], [-3.042, 14.382, 13.667], [1.568, 0.915, 13.676], [-4.537, 9.955, 13.67], [-3.001, 12.637, 13.657], [-3.185, 7.131, 13.742], [-1.509, 9.9, 13.6], [-1.654, 4.382, 13.67], [-0.148, 7.096, 13.719], [-0.017, 1.771, 13.676], [1.493, 4.411, 13.667], [-6.138, 12.604, 13.672], [3.121, 1.819, 13.679], [-6.15, 10.781, 11.989], [-4.62, 13.459, 11.987], [-4.629, 8.077, 11.957], [-3.06, 10.78, 11.967], [-3.139, 5.327, 11.967], [-1.57, 8.031, 11.957], [-1.578, 2.649, 11.987], [-0.049, 5.327, 11.989], [0.009, 0.014, 11.985], [1.542, 2.671, 11.985], [-1.532, 11.651, 10.329], [-4.632, 11.651, 10.324], [-0.011, 8.944, 10.329], [-3.094, 8.958, 10.33], [1.529, 6.246, 10.339], [-1.569, 6.246, 10.336], [3.094, 3.572, 10.326], [-0.014, 3.567, 10.335], [-3.085, 14.326, 10.328], [1.554, 0.895, 10.327], [-4.63, 9.862, 10.336], [-3.079, 12.545, 10.339], [-3.105, 7.149, 10.33], [-1.538, 9.848, 10.329], [-1.566, 4.456, 10.324], [-0.018, 7.14, 10.329], [-0.004, 1.79, 10.327], [1.536, 4.466, 10.328], [-6.184, 12.54, 10.335], [3.106, 1.798, 10.326], [-6.199, 10.738, 8.665], [-4.65, 13.422, 8.665], [-4.65, 8.053, 8.665], [-3.1, 10.738, 8.665], [-3.1, 5.369, 8.665], [-1.55, 8.053, 8.665], [-1.55, 2.684, 8.665], [0.0, 5.369, 8.665], [0.0, 0.0, 8.665], [1.55, 2.684, 8.665], [-1.55, 11.632, 6.991], [-4.65, 11.632, 6.991], [-0.0, 8.948, 6.991], [-3.1, 8.948, 6.991], [1.549, 6.264, 6.991], [-1.55, 6.264, 6.991], [3.099, 3.579, 6.991], [-0.0, 3.579, 6.991], [-3.1, 14.317, 6.991], [1.549, 0.895, 6.991], [-4.649, 9.843, 6.991], [-3.099, 12.528, 6.991], [-3.099, 7.159, 6.991], [-1.549, 9.843, 6.991], [-1.549, 4.474, 6.991], [0.001, 7.159, 6.991], [0.001, 1.79, 6.991], [1.55, 4.474, 6.991], [-6.199, 12.528, 6.991], [3.1, 1.79, 6.991], [-6.199, 10.738, 5.5], [-4.649, 13.422, 5.5], [-4.65, 8.054, 5.5], [-3.1, 10.738, 5.5], [-3.1, 5.369, 5.5], [-1.55, 8.054, 5.5], [-1.55, 2.685, 5.5], [0.0, 5.369, 5.5], [0.0, 0.0, 5.5], [1.55, 2.685, 5.5], [4.533, 7.863, 15.3], [3.032, 5.266, 15.284], [6.175, 5.337, 15.285], [2.63, 9.876, 15.723], [1.32, 7.614, 15.455], [0.471, 11.602, 15.724], [-0.774, 9.397, 15.722], [-1.432, 13.614, 15.3], [1.781, 13.863, 15.456], [-3.075, 16.14, 15.285], [0.069, 16.211, 15.285], [6.026, 7.6, 17.764], [4.572, 5.146, 17.738], [3.1, 2.685, 17.728], [4.21, 9.779, 17.902], [2.803, 7.353, 17.818], [2.199, 11.959, 17.954], [0.902, 9.518, 17.954], [0.297, 14.124, 17.818], [-1.109, 11.698, 17.902], [-1.472, 16.331, 17.738], [-2.925, 13.876, 17.764], [4.298, 7.444, 20.156], [2.889, 5.003, 20.156], [6.129, 5.247, 20.156], [2.466, 9.64, 20.156], [1.057, 7.2, 20.156], [0.634, 11.836, 20.156], [-0.775, 9.396, 20.156], [-1.197, 14.033, 20.156], [2.043, 14.277, 20.156], [-3.029, 16.229, 20.156], [0.212, 16.473, 20.156], [5.918, 7.566, 22.486], [4.509, 5.125, 22.486], [3.1, 2.685, 22.486], [4.086, 9.762, 22.486], [2.677, 7.322, 22.486], [2.255, 11.958, 22.486], [0.846, 9.518, 22.486], [0.423, 14.155, 22.486], [-0.986, 11.714, 22.486], [-1.409, 16.351, 22.486], [-2.818, 13.911, 22.486]]}, "work_of_adhesion_is_capped": "The calculated work to part is larger than the metal's own work of cohesion, so the work of adhesion is the latter. The work to part is the interface's, and a margin of under about 0.1 J/m² doesn't settle which would break first.", "notes_on_the_results": {"warnings": ["By PET-MAD's energies of known phases, these two would react, by 0.30 eV an atom. This is their contact before any new phase has grown."]}, "run_times": ["search of a film's placings with PET-MAD (134 atoms): 129 s on 16 vCPUs (AMD EPYC).", "r²SCAN+rVV10 relaxation of a slab, 5 runs (44 to 134 atoms): 44 to 291 s each on 16 vCPUs (AMD EPYC, Intel Xeon)."]}